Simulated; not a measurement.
{"formula": "Sr2ZrIrO6", "space_group": "Fm-3m", "property": "magnetic ordering temperature, exchange couplings and magnons", "method": {"name": "r²SCAN linear response, with a classical Monte Carlo", "program": "The DFT code and UppASD 6.0.2"}, "notes": ["These values belong to the calculated collinear order, which may well not be the real one, and another order would have others.", "The spins are turned slightly, with all the electrons free to relax, and the energy is mapped on E = −Σ J e·e over pairs of unit vectors, so a positive J favours parallel spins.", "The Curie–Weiss temperature is much rougher than an ordering temperature, and can have the wrong sign where couplings compete.", "A coupling's neighbours are the number of such pairs that an atom of its first site has, on average.", "The values leave out spin–orbit coupling.", "The remaining notes are on the crystal's structure and ground state.", "Without a U, r²SCAN can turn an insulating oxide or halide with moments into a metal.", "The magnetic orders were compared without spin–orbit coupling, which is strong on Ir, and can change which is lowest.", "r²SCAN can give a metal moments that are too large, or that the real one lacks, and can choose the wrong order."], "caution": "Some of these results are doubtful; see the notes after them.", "structure": {"cell": {"a": 8.074}, "sites": [["Sr", "8c", 0.25, 0.25, 0.25], ["Zr", "4a", 0, 0, 0], ["Ir", "4b", 0.5, 0.5, 0.5], ["O", "24e", 0.2547, 0, 0]], "relaxed_in": "r²SCAN", "starting_structure": "a calculated one from the Alexandria database"}, "values": {"curie_temperature_K": 215, "mean_field_temperature_K": 320, "curie_weiss_temperature_K": 320, "model_keeps_the_order": true, "magnon_bandwidth_meV": 240, "mean_spins_with_what_they_induce_μB": {"Ir": 1.0}, "chief_couplings": [{"pair": "Ir–Ir", "distance_Å": 5.71, "neighbours": 12, "J_meV": 8.6}, {"pair": "Ir–Ir", "distance_Å": 8.07, "neighbours": 6, "J_meV": 0.6}, {"pair": "Ir–Ir", "distance_Å": 9.89, "neighbours": 24, "J_meV": -0.8}, {"pair": "Ir–Ir", "distance_Å": 12.77, "neighbours": 24, "J_meV": -0.39}]}, "ground_state": {"method": "r²SCAN", "program": "dft", "energy_above_hull_meV_per_atom": 10, "magnetic_order": "ferromagnetic"}, "notes_on_the_results": {"notes": ["An oxide or a halide without a gap is often a false metal, whose couplings can be far from the real crystal's.", "In this calculation it is a metal.", "All of one atom's couplings add up to: Ir +82.6 meV. The model fades them out between 12 and 24 Å, and each sum is of the faded ones, though the chief couplings are given whole.", "In the model this order is stable against every small turn, so no spiral, canting or other order lies lower.", "Moments this small change their size as they turn, which the model leaves out, so the temperatures may be wrong by a factor of two or more.", "The magnons are from linear spin-wave theory without anisotropy, and the stiffness D of ħω = Dq² is 392 meV Å². That is an exchange stiffness A of 1.2 pJ/m. But the long waves depend too much on distant couplings for that to be given as a value. The higher magnons would be broadened by the electrons' spin flips. The model holds these small moments at a fixed size, so its magnons may be far off.", "The response is on a k-mesh of 729 points, with a smearing of 0.1 eV.", "A metal's distant couplings converge slowly. In our test on 142 metals of up to 16 atoms, by the force theorem, a k-mesh 1.5 times as fine, with the couplings faded out by 36 Å, changed the mean-field temperature by a median 1%. It changed those stiffnesses and magnon speeds that we would give as values by a median 3%, and one in ten by over 14%, and it reversed the order's stability against small turns in 9 of the metals.", "The remaining notes are on the crystal's structure and ground state.", "The gap with spin–orbit coupling isn't given, since it didn't pass our checks.", "The crystal lies 10 meV per atom above another structure of this formula, one built by analogy with a form of Sr₂LuIrO₆, in space group P2_1/c.", "The Ir ions lie on a symmetry axis and, by a rough count from the net moment, may have their d level partly filled. Uniform strains that split it led to no clearly lower state, but no run started from a Jahn–Teller distortion that alternates from ion to ion. So r²SCAN could have missed a gap that needs such a distortion, or an order of the orbitals or charges."]}, "run_times": {"this_property": ["r²SCAN single point (10 atoms, 5×5×5 k-mesh, spin-polarised, light settings): 6 s on 4 vCPUs (Intel Xeon).", "r²SCAN single point with exchange couplings (10 atoms, 9×9×9 k-mesh, spin-polarised): 3.4 min on 4 vCPUs (Intel Xeon).", "UppASD, classical Heisenberg Monte Carlo temperature scan with the model's ground state and spin waves (1 spin and 214 couplings per cell, supercells of some thousands of spins): 4.6 min on 2 vCPUs (AMD EPYC).", "Together these used 23 vCPU-minutes."]}}